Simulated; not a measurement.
{"material": "Ir(111) on La₂O₃(0001) (A-type sesquioxide structure)", "family": "metal films on oxides and halides", "design": {"metal": "Ir(111)", "substrate": "La2O3(0001)"}, "interface": "Ir(111) on La₂O₃(0001) (A-type sesquioxide structure)", "metal_structure": "fcc", "model": "A clean film on a clean face, at 0 K. It is strained to a common cell with at least six of its atoms to a layer, and never to a smaller one or a multiple of that, even where the two lattices match, so it usually meets the face at many different sites. The work of adhesion is the work to part them, or twice the metal's surface energy if that is less. The contact angle follows from it by the Young–Dupré equation.", "method": "r²SCAN+rVV10 with PAW at 450 eV, in the DFT code. The learned potential PET-MAD searched for the face's reconstruction and the film's placing, and DFT relaxed the lowest that it found, with the ceramic's lower half held and the film's outer layers rigid. There is no dipole correction. Each material's crystal and surface energy, and an insulator's band edges, were calculated once beforehand, and aren't among this design's timed runs.", "check_against_measurements": {"summary": "The work of adhesion was compared with published wetting, mostly read at second hand (Harding 1970, Ogino 1973, Li 1992, Gladkikh 2015, and others). Nearly all is of liquid drops, whose works were divided by 0.78, the median ratio of the liquids' measured tensions to the calculated surface energies. On 46 pairs, changes were 0.73 J/m² off, against 0.84 for predicting none, but changes of substrate alone were no better than predicting none, and Fe, Co and Ni on silica came out about 1 J/m² too low. So the least change is supported only for a change of metal. A single contact angle, fitted to all pairs, does better, at 0.60. Pairs that reacted in the laboratory were left out, though some are allowed here, such as Ti on MgO. The angle was not scored, and the height and the barrier are unchecked. Three pairs that were found later, on Y₂O₃ and BaTiO₃, were missed by 0.4 to 0.6 J/m², and leave those figures nearly as they are. Only 16 of the listed crystals were compared, so the rest are unchecked, as are films of Sb, Bi and compounds.", "properties": {"work of adhesion": {"bar": "missed, with an error in a change of 0.73 J/m² where at most 0.45 was allowed, and 73% of signs right where 80% were needed", "least_change_taken_as_resolved": "0.8 J/m²"}}, "failed": {"a work of adhesion's change between two substrates": "an error in a change of 0.68 J/m², against a bar of 0.45 and 0.60 for predicting no change"}}, "known_limit": "The work to part is the strained film's, while the metal's surface energy is the unstrained one. The contact angle, the cap on the work of adhesion and any interface energy therefore mix the two, and may be biased where the strain changes the film's area by over 5%, as it does in this cell. The size of that bias wasn't calculated.", "work_of_adhesion_J_per_m2": 1.24, "work_to_part_J_per_m2": 1.24, "work_to_part_before_sides_relax_J_per_m2": 1.89, "work_to_part_by_PET_MAD_J_per_m2": 0.97, "given_back_as_sides_relax_J_per_m2": {"film": 0.37, "ceramic": 0.29}, "contact_angle_degrees": 125, "metal_surface_energy_J_per_m2": 2.91, "ceramic_surface_energy_mean_of_both_faces_J_per_m2": 0.98, "first_layer_above_highest_ceramic_atom_angstrom": 2.26, "first_layer_to_nearest_ceramic_atom": {"Ir–O": {"least_angstrom": 2.11, "mean_angstrom": 2.95, "film_atoms": 9, "film_atoms_near_the_least": 3, "near_means_within_angstrom": 0.35}, "Ir–La": {"least_angstrom": 3.16, "mean_angstrom": 3.37, "film_atoms": 9, "film_atoms_near_the_least": 6, "near_means_within_angstrom": 0.35}}, "in_the_top_angstrom_of_a_cell_of_the_bare_face": "1 O and 1 La", "area_angstrom2": 53.5, "film_principal_strains": [-0.034, -0.034], "angle_as_laid_between_film_shortest_in_plane_bond_and_face_shortest_repeat_degrees": 0.0, "k_mesh": [4, 4, 1], "electron_barrier_with_HSE06_edges_eV": 2.92, "ceramic_HSE06_gap_on_its_mesh_eV": 5.29, "barrier_range_over_the_middle_atoms_eV": 0.37, "barrier_definition": "The bulk's HSE06 conduction edge, lined up on the electrostatic potential at the slab's middle atoms, less the slab's r²SCAN+rVV10 Fermi level. The range is the span of those atoms' line-ups. That span is between single sites of a thin, relaxed slab, and isn't the mean's error. In 173 test designs the innermost atoms alone moved the mean by at most about 0.25 eV.", "bulk_HSE06_and_r2SCAN_edges_seconds_on_16_CPUs": 53, "structure_relaxed_by_PET_MAD": {"cell_angstrom": [[7.857, 0.0, 0.0], [-3.929, 6.805, 0.0], [0.0, 0.0, 30.631]], "elements": ["O", "O", "O", "O", "La", "La", "La", "La", "O", "O", "O", "O", "La", "La", "La", "La", "O", "O", "O", "O", "O", "O", "O", "O", "La", "La", "La", "La", "O", "O", "O", "O", "La", "La", "La", "La", "O", "O", "O", "O", "Ir", "Ir", "Ir", "Ir", "Ir", "Ir", "Ir", "Ir", "Ir", "Ir", "Ir", "Ir", "Ir", "Ir", "Ir", "Ir", "Ir", "Ir", "Ir", "Ir", "Ir", "Ir", "Ir", "Ir", "Ir", "Ir", "Ir", "Ir", "Ir", "Ir", "Ir", "Ir", "Ir", "Ir", "Ir", "Ir"], "positions_angstrom": [[0.006, 2.272, 5.5], [-1.959, 5.675, 5.5], [3.934, 2.272, 5.5], [1.97, 5.675, 5.5], [1.982, 1.147, 6.103], [0.018, 4.549, 6.103], [5.91, 1.147, 6.103], [3.946, 4.549, 6.103], [3.91, 6.79, 7.606], [5.874, 3.388, 7.606], [-0.019, 6.79, 7.606], [1.945, 3.388, 7.606], [0.004, 2.271, 9.084], [-1.96, 5.673, 9.084], [3.933, 2.271, 9.084], [1.968, 5.673, 9.084], [1.964, 1.134, 9.743], [-0.0, 4.536, 9.743], [5.893, 1.134, 9.743], [3.929, 4.536, 9.743], [0.019, 2.26, 11.57], [-1.962, 5.691, 11.572], [3.91, 2.257, 11.568], [1.965, 5.673, 11.416], [1.963, 1.136, 12.305], [0.042, 4.561, 12.183], [5.891, 1.091, 12.185], [3.886, 4.559, 12.183], [7.654, -0.118, 13.627], [5.891, 3.392, 13.998], [4.134, -0.113, 13.626], [1.97, 3.647, 13.62], [-0.038, 2.286, 15.378], [-1.968, 5.642, 15.366], [3.959, 2.285, 15.372], [1.963, 5.67, 15.097], [1.962, 1.14, 15.113], [0.038, 4.563, 15.973], [5.891, 1.079, 15.994], [3.888, 4.561, 15.979], [-0.62, 11.673, 17.995], [1.961, 7.203, 18.009], [4.539, 11.673, 17.99], [0.657, 9.43, 18.531], [7.202, 7.154, 18.481], [1.961, 11.685, 18.527], [5.89, 9.431, 18.481], [4.577, 7.155, 18.482], [3.265, 9.432, 18.531], [0.623, 12.45, 20.706], [3.255, 7.888, 20.706], [-1.972, 12.444, 20.215], [1.956, 10.18, 20.735], [0.658, 7.888, 20.707], [3.291, 12.45, 20.706], [-0.676, 10.2, 20.708], [5.886, 7.912, 20.704], [4.59, 10.2, 20.706], [5.884, 6.399, 22.918], [4.575, 8.667, 22.918], [3.265, 6.399, 22.918], [3.265, 10.936, 22.918], [1.956, 8.667, 22.918], [0.646, 6.399, 22.918], [0.646, 10.936, 22.918], [-0.663, 8.667, 22.918], [-1.973, 10.936, 22.918], [-0.663, 11.692, 25.132], [1.956, 7.155, 25.132], [4.575, 11.692, 25.132], [0.646, 9.424, 25.132], [7.194, 7.155, 25.132], [1.956, 11.692, 25.132], [5.884, 9.424, 25.132], [4.575, 7.155, 25.132], [3.265, 9.424, 25.132]]}, "structure_relaxed_by_DFT": {"cell_angstrom": [[7.857, 0.0, 0.0], [-3.929, 6.805, 0.0], [0.0, 0.0, 30.631]], "elements": ["O", "O", "O", "O", "La", "La", "La", "La", "O", "O", "O", "O", "La", "La", "La", "La", "O", "O", "O", "O", "O", "O", "O", "O", "La", "La", "La", "La", "O", "O", "O", "O", "La", "La", "La", "La", "O", "O", "O", "O", "Ir", "Ir", "Ir", "Ir", "Ir", "Ir", "Ir", "Ir", "Ir", "Ir", "Ir", "Ir", "Ir", "Ir", "Ir", "Ir", "Ir", "Ir", "Ir", "Ir", "Ir", "Ir", "Ir", "Ir", "Ir", "Ir", "Ir", "Ir", "Ir", "Ir", "Ir", "Ir", "Ir", "Ir", "Ir", "Ir"], "positions_angstrom": [[0.006, 2.272, 5.5], [-1.959, 5.675, 5.5], [3.934, 2.272, 5.5], [1.97, 5.675, 5.5], [1.982, 1.147, 6.103], [0.018, 4.549, 6.103], [5.91, 1.147, 6.103], [3.946, 4.549, 6.103], [3.91, 6.79, 7.606], [5.874, 3.388, 7.606], [-0.019, 6.79, 7.606], [1.945, 3.388, 7.606], [0.004, 2.271, 9.084], [-1.96, 5.673, 9.084], [3.933, 2.271, 9.084], [1.968, 5.673, 9.084], [1.964, 1.134, 9.743], [0.0, 4.536, 9.743], [5.893, 1.134, 9.743], [3.929, 4.536, 9.743], [0.009, 2.263, 11.585], [-1.963, 5.68, 11.584], [3.92, 2.262, 11.581], [1.964, 5.67, 11.454], [1.965, 1.134, 12.285], [0.03, 4.553, 12.17], [5.892, 1.1, 12.171], [3.899, 4.552, 12.171], [7.684, -0.102, 13.65], [5.885, 3.397, 13.954], [4.099, -0.097, 13.644], [1.968, 3.598, 13.643], [-0.021, 2.267, 15.295], [-1.973, 5.651, 15.292], [3.938, 2.272, 15.294], [1.959, 5.665, 15.043], [1.961, 1.13, 15.064], [0.07, 4.573, 15.948], [5.887, 1.036, 15.959], [3.843, 4.578, 15.958], [-0.613, 11.679, 17.982], [1.965, 7.213, 17.979], [4.542, 11.678, 17.966], [0.662, 9.436, 18.37], [7.198, 7.167, 18.3], [1.966, 11.692, 18.368], [5.889, 9.434, 18.3], [4.582, 7.168, 18.3], [3.262, 9.441, 18.367], [0.632, 12.461, 20.522], [3.259, 7.908, 20.525], [-1.974, 12.459, 20.209], [1.958, 10.191, 20.57], [0.652, 7.91, 20.528], [3.279, 12.462, 20.528], [-0.671, 10.203, 20.524], [5.883, 7.924, 20.5], [4.585, 10.204, 20.527], [5.889, 6.408, 22.754], [4.58, 8.676, 22.754], [3.27, 6.408, 22.754], [3.27, 10.944, 22.754], [1.961, 8.676, 22.754], [0.651, 6.408, 22.754], [0.651, 10.944, 22.754], [-0.658, 8.676, 22.754], [-1.968, 10.944, 22.754], [-0.658, 11.7, 24.968], [1.961, 7.164, 24.968], [4.58, 11.7, 24.968], [0.651, 9.432, 24.968], [7.199, 7.164, 24.968], [1.961, 11.7, 24.968], [5.889, 9.432, 24.968], [4.58, 7.164, 24.968], [3.27, 9.432, 24.968]]}, "run_times": ["search of a film's placings with PET-MAD (76 atoms): 39 s on 16 vCPUs (Intel Xeon).", "r²SCAN+rVV10 relaxation of a slab, 5 runs (36 to 76 atoms): 26 to 486 s each on 16 vCPUs (AMD EPYC, Intel Xeon).", "r²SCAN+rVV10 levels of a slab (76 atoms): 78 s on 16 vCPUs (AMD EPYC)."]}